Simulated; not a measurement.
{"formula": "HfZrAuC", "space_group": "R3m", "property": "orbital make-up of the electronic states", "method": {"name": "r²SCAN, with Löwdin's projections of the states", "program": "our DFT code", "known_error": "In our tests on 61 crystals, our DFT code and VASP agreed within 0.05 eV on a centre and 1 point on a share nine times in ten, but another choice of orbitals often changes a share by 10 to 60% of itself, and typically moves a centre by 0.1 eV, or by 0.3 for an early metal's d and 0.7 for a metal's p."}, "notes": ["Our DFT code projects the states on free atoms' orbitals, made orthogonal by Löwdin's method, and our own script averages over energy, so counts and shares are approximate.", "A shell's centre is the mean energy of the middle 80% of its filled states, over all its element's atoms, and its marks are the means around their 10% and 90% points. Its count includes its share of the bonds, so a formally empty shell has one too.", "Energies are from the Fermi level, and states are counted down to −12 eV, or −17 for Hf 5d, Zr 4d and C 2p. A shell may have gaps between its marks, so its centre is a mean and needn't be a level. Weight in a distant band can pull a mark far out, and the centre too.", "Densities of states are of both spins, and are converged to about 5%, except beside narrow peaks and in dips. Those at the Fermi level are averaged over about 0.1 eV, so beside a steep edge they take in its tail.", "The rest of the states lies in shells that aren't named, such as most elements' outer s, or in no orbital, as between the atoms. Most metals' empty p shells aren't projected on, so their neighbours' counts and shares take in part of that weight.", "These states are calculated without spin–orbit coupling, which would split Au 5d and Hf 5d.", "The remaining notes are on the crystal's structure and ground state.", "r²SCAN can give a metal moments that are too large, or that the real one lacks, and can choose the wrong order."], "values": {"filled_shells": {"Hf 5d": {"electrons_per_atom": 2.9, "centre_eV": -3.1, "lower_mark_eV": null, "upper_mark_eV": -0.5}, "Zr 4d": {"electrons_per_atom": 3.0, "centre_eV": -2.58, "lower_mark_eV": null, "upper_mark_eV": -0.3}, "Au 5d": {"electrons_per_atom": 9.6, "centre_eV": -4.83, "lower_mark_eV": -5.7, "upper_mark_eV": -3.4}, "C 2p": {"electrons_per_atom": 3.3, "centre_eV": -3.38, "lower_mark_eV": -5.1, "upper_mark_eV": -2.4}}, "states_at_the_fermi_level_per_eV_per_atom": 0.46, "mean_states_per_eV_per_atom_in_ranges_from_the_fermi_level": {"−1.5 to 0 eV": 0.49, "−0.3 to 0 eV": 0.47, "0 to 0.3 eV": 0.71, "0 to 1.5 eV": 0.48}, "shares_at_the_fermi_level_percent": {"Zr 4d": 37, "Hf 5d": 30, "C 2p": 5, "Au 5d": 3, "the rest": 24}, "states_at_the_fermi_level_per_eV_per_atom_of_its_element": {"Hf 5d": 0.54, "Zr 4d": 0.68, "Au 5d": 0.063, "C 2p": 0.097}}, "structure": {"cell": {"a": 3.301, "c": 21.258}, "sites": [["Hf", "3a", 0, 0, 0], ["Zr", "3a", 0, 0, 0.2133], ["Au", "3a", 0, 0, 0.4384], ["C", "3a", 0, 0, 0.61]], "relaxed_in": "r²SCAN", "starting_structure": "a calculated one from the Alexandria database"}, "ground_state": {"method": "r²SCAN", "program": "our DFT code", "energy_above_hull_meV_per_atom": 104, "magnetic_order": "ferromagnetic"}, "notes_on_the_results": {"notes": ["Part of Hf 5d lies far down, among the s bands, which pull its lower mark down to −8.0 eV, so that isn't given as a value.", "Part of Zr 4d lies far down, among the s bands, which pull its lower mark down to −7.0 eV, so that isn't given as a value.", "Within 1.5 eV of the Fermi level the density of states, per eV and atom and averaged over about 0.1 eV, is highest (0.83) at −0.40 eV. It stays above half of that from −0.62 to −0.12 eV. Within 1.5 eV of the Fermi level it is lowest (0.28) at +0.50 eV."]}, "run_times": {"this_property": ["Our DFT code, r²SCAN single point with density of states (4 atoms, 12×12×12 k-mesh, 23×23×23 k-mesh for the density of states, spin-polarised): 1.9 min on 16 vCPUs (Intel Xeon)."]}}